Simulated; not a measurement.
{"formula": "CsCuTeBr6", "space_group": "C2", "property": "relaxed structure and formation energy", "method": {"name": "r²SCAN+rVV10", "program": "dft"}, "notes": ["A learned potential took the relaxation's first steps, and DFT finished it. No distortion of lower symmetry was looked for, except any that an order of spins or orbitals brings, so the crystal may be unstable against one.", "The values with spin–orbit coupling rest on a further run, with no atom moved. All the others leave it out.", "The hull is built from a list of measured and predicted phases of these elements, in the same method. Most of those were relaxed by a learned potential and then loosely by DFT, which in a few left the potential's cell as it was.", "In our tests the cohesive energies of 22 transition metals missed by 0.4 eV per atom on average, and a compound carries its elements' errors in proportion.", "A label such as Br1 counts that element's sites, in the structure's order.", "The formation energy is relative to bcc Cs, fcc Cu, trigonal Te and solid Br₂.", "Our list of phases has no other structure of this formula, so none was compared.", "r²SCAN binds monovalent Cu in halides too weakly against divalent Cu and the metal, by 0.3 to 0.5 eV for each Cu atom in our tests against measurement. So it makes the real CuCl, CuBr and CuI unstable, and halides with less Cu too stable.", "r²SCAN+rVV10 puts Cu's and Ag's filled d levels too high, so such a compound's gap is typically 1 to 2 eV too narrow, and can close.", "With spin–orbit coupling a gap in r²SCAN+rVV10 is usually too narrow, so it needn't be nearer the real one than the gap without."], "structure": {"cell": {"a": 6.834, "b": 13.109, "c": 7.325, "beta": 97.61}, "sites": [["Cs", "2a", 0, 0, 0], ["Cu", "2b", 0, 0.4148, 0.5], ["Te", "2b", 0, 0.7052, 0.5], ["Br", "4c", 0.1692, 0.5409, 0.3306], ["Br", "4c", 0.245, 0.823, 0.3183], ["Br", "4c", 0.2365, 0.2295, 0.1956]], "relaxed_in": "r²SCAN+rVV10", "before_relaxation": {"source": "a calculated one from the Alexandria database", "space_group": "C2", "cell": {"a": 6.989, "b": 13.444, "c": 7.779, "beta": 96.28}, "sites": [["Cs", "2a", 0, 0, 0], ["Cu", "2b", 0, 0.4164, 0.5], ["Te", "2b", 0, 0.7044, 0.5], ["Br", "4c", 0.1714, 0.5441, 0.3419], ["Br", "4c", 0.2408, 0.8289, 0.3319], ["Br", "4c", 0.2435, 0.2213, 0.2143]]}}, "values": {"formation_energy_eV_per_atom": -0.731, "energy_above_hull_meV_per_atom": 94, "cohesive_energy_eV_per_atom": 2.54, "band_gap_eV": 1.28, "gap_is_direct": true, "least_direct_gap_eV": 1.28, "density_g_per_cm3": 4.1, "volume_Å3_per_atom": 36.14, "magnetic_order": "none", "formation_energy_with_spin_orbit_eV_per_atom": -0.726, "band_gap_with_spin_orbit_eV": 1.09, "least_direct_gap_with_spin_orbit_eV": 1.09, "dimensions_of_bonding": 3, "is_polar": true, "nearest_neighbours_Å": {"Cu–Br": 2.38, "Te–Br": 2.69, "Cs–Br": 3.55}, "neighbours": {"Cs": "8 Br (6 at 3.55 to 3.62 and 2 at 4.31 Å) [2 more Br at 4.91 Å]", "Cu": "4 Br (2 at 2.38 and 2 at 2.45 Å) [CuBr₄ tetrahedron, angles 95 to 119°]", "Te": "6 Br (2 at 2.69, 2 at 2.75 and 2 at 2.81 Å) [TeBr₆ octahedron, angles 80 to 112°]", "Br1": "1 Cu at 2.45 Å, 1 Te at 2.81 Å (Cu–Br–Te 93°) and 1 Cs at 3.57 Å", "Br2": "1 Cu at 2.38 Å, 1 Te at 2.75 Å (Cu–Br–Te 118°) and 1 Cs at 3.55 Å", "Br3": "1 Te at 2.69 Å and 2 Cs at 3.62 and 4.31 Å"}, "lowest_mixture_of_other_formulas": [{"formula": "Cs2TeBr6", "space_group": "Fm-3m", "share_of_atoms": 0.5, "formation_energy_eV_per_atom": -1.253, "structure_is_from": "the Materials Project"}, {"formula": "CuBr2", "space_group": "C2/m", "share_of_atoms": 0.296, "formation_energy_eV_per_atom": -0.422, "structure_is_from": "the Materials Project"}, {"formula": "TeBr4", "space_group": "C2/c", "share_of_atoms": 0.154, "formation_energy_eV_per_atom": -0.4, "structure_is_from": "the Materials Project"}, {"formula": "CuTe2Br", "space_group": "P2_1/c", "share_of_atoms": 0.049, "formation_energy_eV_per_atom": -0.239, "structure_is_from": "the Materials Project"}], "energy_above_that_mixture_meV_per_atom": 94}, "notes_on_the_results": {"notes": ["Through its 4 Br, Cu shares an edge with 1 Te, and corners with 2 Te. Through its 6 Br, Te shares an edge with 1 Cu, and corners with 2 Cu. That count leaves out Cs.", "No moments survive from a start with parallel spins.", "The band gap is direct, at a point near k = (0.26, 1, 0.23). The valence bands are as high at a point near k = (0.33, 1, −0.46), to within 0.01 eV. Here k is in the reciprocal axes of the conventional cell."], "on_the_method": {"known_error": "On compounds with a large volume per atom in our tests, it missed measured formation enthalpies by 0.06 eV per atom and volumes by 1.7% on average. Its competing phases and elements may have used any of our builds. Put on one zero, their energies agreed within 0.13 meV per atom in nine of ten, but about one magnetic run in fifty ended in another state."}}, "run_times": {"relaxation_and_ground_state": ["The learned potential PET-MAD, first guess at the structure, which DFT may not use (9 atoms): 9 s on 4 vCPUs (Intel Xeon).", "r²SCAN+rVV10 single point, 2 runs (9 atoms): 8 s (3×3×3 k-mesh) and 19 s (36 k-points, spin-polarised) on 4 vCPUs (AMD EPYC).", "r²SCAN+rVV10 relaxation, 2 runs (9 atoms): 9 s (36 k-points, 10 steps) and 18 s (120 k-points, 2 steps) on 16 vCPUs.", "r²SCAN+rVV10 single point with band energies, 2 runs (9 atoms, 36 k-points): 23 s (bands at 80 k-points) and 27 s (bands at 69 k-points) on 16 vCPUs (Intel Xeon).", "r²SCAN+rVV10 single point with band energies (9 atoms, 36 k-points, bands at 30 k-points): 37 s on 4 vCPUs (Intel Xeon).", "r²SCAN+rVV10+SOC single point with band energies, 2 runs (9 atoms, 3×3×3 k-mesh): 6 s (with a search for the band edges over many further k-points) and 14 s (bands at 12 k-points) on 16 vCPUs (AMD EPYC).", "Together these used 31 vCPU-minutes."]}}